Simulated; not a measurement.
{"subject": "A step of wet etching: the Si–C bond of SiF₃–CH(SiH₃)₂, attacked in water by H₃O⁺ (hydrolysis), with 3 further water molecules", "context": "The cluster is a free molecule that stands for one site of SiC or SiCO, with no lattice to hold it. The etchant is met in acid baths. Clusters and etchants are crossed systematically, so this needn't be a workable etch, and one step's rate isn't a film's etch rate.", "cluster_smiles": "F[Si:1](F)(F)[CH:2]([SiH3])[SiH3]", "etchant_smiles": "[OH3+:3]", "numbered_atoms": "1 is the centre, 2 leaves it, and 3 or an atom like it attacks. Protons on N, O, S and halogens are free to move, so the names are of the starting forms.", "total_charge": 1, "method": {"search": "A learned potential (OrbMol-v2), with a correction for the solvent that we fitted to DFT, searched at random for the complexes, intermediates and saddles, with protons passing directly or by way of the other molecules. It kept only paths on which the named etchant breaks the named bond, though a water may bind the centre too, and which leave the cluster's other bonds whole. So an attack by another of the molecules, on another bond or on a capping group may be faster. Most of that search ran on a quicker network that we taught to copy the potential, which then refined the lowest. All structures are closed shells, so no path by way of radicals, or of the solid's own electrons and holes, was searched.", "structures_and_vibrations": "B3LYP-D4 in PySCF, in a C-PCM continuum of water with SMD's radii (but at least 2 Å for metals), then converged the lowest candidates, followed each saddle downhill to both its ends by relaxations in short steps, and gave the vibrations, by differences of its forces. Its basis is def2-SVP on H to F, and def2-TZVP on heavier atoms without the main groups' f functions, with diffuse functions on N, chalcogens and halogens. Every structure, vibration and energy here is from DFT or beyond. ", "energies": "Final energies are single points by PySCF, in the def2-TZVPD basis with density fitting, in SMD's continuum of water at 25 °C, with SMD18's radii for Br and I and at least 2 Å for each metal. Elements past Kr have def2's scalar-relativistic core potentials, and there is no other relativity, no spin–orbit coupling and no counterpoise correction. The second continuum is C-PCM, with 1.2 times the van der Waals radii (1.32 Å for H, and at least 2.4 Å for metals) and no surface tensions. The values in a vacuum are on the same structures. There most ions with two or more negative charges don't bind their last electrons, which only the basis holds in. CCSD(T) is a composite estimate of its basis limit in a vacuum, with ωB97M-V's solvation energy added: Hartree–Fock in quadruple zeta, MP2's correlation extrapolated from triple and quadruple zeta (both by PySCF), and Psi4's DLPNO-CCSD(T) less its local MP2 in triple zeta, with its normal cut-offs, but for a tight one on pairs and looser ones on triples. The bases are jun-cc-pV(n+d)Z for H, B to F and Al to Cl, cc-pwCVnZ for the d block, and aug-cc-pwCVnZ less its highest diffuse shell for the heavier p block, with core potentials from Cu on. The d block's outer cores and the heavier p block's d shells are correlated, and other cores are frozen. On 14 small reactions of ours, the local approximation was 0.014 eV (0.6% of their mean size) from canonical CCSD(T) on average, and at most 0.04 eV (3%), and bound every complex a little too weakly.", "charges_and_bond_orders": "Charges, Wiberg's bond orders (both in intrinsic atomic orbitals) and frontier levels are ωB97M-V's in SMD. Atoms are numbered by their lines in that point's own structure, and angles are in degrees.", "free_energies": "A free energy adds to each method's energy the zero-point and thermal terms of a rigid rotor and harmonic oscillator, with Grimme's free-rotor entropy for soft modes, at 1 mol/L. Each state is the lowest arrangement that was found for it, with no symmetry number or entropy of conformers, so values are for one bond. Changes of conformer and of hydrogen bonds, the moves of protons away from an intermediate's centre or within the reactants' and products' complexes, and a metal's uptake of water are all taken to be fast.", "barriers_and_rates": "The barrier is the largest rise in free energy along the path, from the separate reactants, their complex, or any intermediate that is reached before that rise's top. B3LYP-D4, with estimated thermal terms, judges which minima off the path are so reached. But where such a minimum seemed deep enough to raise the barrier, and its way in lay within about 30 kJ/mol of that top, ωB97M-V at 25 °C settles it for all methods. Every method's barrier is along the path that is lowest by ωB97M-V, which needn't be its own lowest. Rates are Eyring's, with no tunnelling or recrossing. The continuum is that of pure water at 25 °C at every temperature, which is a rough stand-in for a hot or concentrated bath, and its own entropy is counted in the energy. Bringing molecules together costs a gas's entropy here, so a barrier from the separate reactants probably grows too fast with temperature, by roughly 15 kJ/mol in 100 K, and these rates give no reliable activation energy."}, "known_errors": "These calculations missed their check against measurements, in every method. On 31 measured rates of molecules in water, ωB97M-V's barriers are 13 kJ/mol (17%) off on average, which is over a hundredfold in rate. It orders 49 of 53 clearly different pairs of molecules' rates rightly, but its differences are about as far off as the measured ones are large. Against 19 etch rates of Si, Ge and their compounds, each taken as one site's barrier, it's 27 kJ/mol (30%) off, and orders only 16 of 21 clear pairs rightly, so it doesn't predict selectivities. Its 22 activation energies are 30 kJ/mol (51%) too low on average. No molecule tested an oxidation, fluoride's attack on Si, or any bond of Si or Ge but Si–O, and nothing tested HfO₂, ZrO₂, a low-k film or any III–V compound but AlN. H₃O⁺ has to stay beside the bond, and one of its own few waters attacks, so its barrier is probably higher than in a bath. Water's own path also runs in such a bath, so a barrier above water's doesn't mean that this etchant slows the step. In our own tests, three new searches in place of the one, with an earlier and less thorough way of following them up, moved 102 barriers by 4 kJ/mol (6%) on average, 13 of them by over 10, and by at most 26. Converging and vibrating the structures again in a triple-zeta basis on every atom moved 21 smaller cases' barriers by 1.2 kJ/mol (1.4%) on average, and by at most 4. The forces leave out the grid's response. Adding it, on a finer grid, moved 34 structures' free energies by 0.3 kJ/mol on average (0.4% of a typical barrier), and by at most 3.", "separate_reactants": {"about": "The zero of every level is the cluster alone at 1 mol/L, and the etchant together with its waters at 1 mol/L, each in the continuum.", "cluster": {"centre": "Si2", "centre's_charge": 2.03, "centre's_neighbours": [{"atoms": "Si2–C5", "group": "CH(Si)(Si), which leaves", "length_ang": 1.813, "bond_order": 0.82, "charge": -1.34}, {"atoms": "Si2–F1", "group": "F", "length_ang": 1.596, "bond_order": 0.66, "charge": -0.57, "hydrogen_bonds_accepted": 0, "angle_from_the_leaving_atom": 113}, {"atoms": "Si2–F3", "group": "F", "length_ang": 1.597, "bond_order": 0.66, "charge": -0.57, "hydrogen_bonds_accepted": 0, "angle_from_the_leaving_atom": 114}, {"atoms": "Si2–F4", "group": "F", "length_ang": 1.598, "bond_order": 0.65, "charge": -0.57, "hydrogen_bonds_accepted": 0, "angle_from_the_leaving_atom": 113}], "highest_filled_eV": -11.212, "lowest_empty_eV": 0.813}, "etchant_with_its_waters": {"molecules": "H₃O⁺ + 3 H₂O", "highest_filled_eV": -12.24, "imaginary_modes_counted_as_real_per_cm": ["30i"]}}, "mechanism": "associative: the centre takes a new group, and the bond breaks afterwards", "lowest_path_found": [{"point": "the reactants' complex", "molecules": "Si₃CH₇F₃ + H₃O⁺ + 3 H₂O", "free_energy_at_25_C_kJ_per_mol": {"ωB97M-V": 35.2, "PBE0-D3(BJ)": 34.2, "r²SCAN-D4": 34.5, "LC-ωPBE-D3(BJ)": 35.2, "ωB97M-V in C-PCM": 46.1}, "energy_without_thermal_terms_by_ωB97M-V_kJ_per_mol": -24.4, "centre": "Si2", "centre's_charge": 2.01, "centre's_neighbours": [{"atoms": "Si2–C5", "group": "CH(Si)(Si), which leaves", "length_ang": 1.814, "bond_order": 0.82, "charge": -1.33}, {"atoms": "Si2–F1", "group": "F", "length_ang": 1.603, "bond_order": 0.65, "charge": -0.57, "hydrogen_bonds_accepted": 0, "angle_from_the_leaving_atom": 111}, {"atoms": "Si2–F3", "group": "F", "length_ang": 1.6, "bond_order": 0.65, "charge": -0.56, "hydrogen_bonds_accepted": 0, "angle_from_the_leaving_atom": 114}, {"atoms": "Si2–F4", "group": "F", "length_ang": 1.595, "bond_order": 0.66, "charge": -0.56, "hydrogen_bonds_accepted": 0, "angle_from_the_leaving_atom": 116}], "imaginary_modes_counted_as_real_per_cm": ["18i"]}, {"point": "saddle 1", "what": "Between the two ends of its descents, Si2–O11 forms, H20 moves from O11 to O8 and H27 moves from O11 to O9.", "unstable_mode_per_cm": "352i", "that_mode_mostly_changes": ["O11–H27", "O9–H27"], "free_energy_at_25_C_kJ_per_mol": {"ωB97M-V": 83.2, "PBE0-D3(BJ)": 81.1, "r²SCAN-D4": 74.6, "LC-ωPBE-D3(BJ)": 81.2, "ωB97M-V in C-PCM": 110.4}, "energy_without_thermal_terms_by_ωB97M-V_kJ_per_mol": 11.1, "centre": "Si2", "centre's_charge": 1.92, "centre's_neighbours": [{"atoms": "Si2–C5", "group": "CH(Si)(Si), which leaves", "length_ang": 1.862, "bond_order": 0.75, "charge": -1.3}, {"atoms": "Si2–F1", "group": "F", "length_ang": 1.685, "bond_order": 0.53, "charge": -0.63, "hydrogen_bonds_accepted": 0, "angle_from_the_leaving_atom": 95}, {"atoms": "Si2–F3", "group": "F", "length_ang": 1.634, "bond_order": 0.61, "charge": -0.59, "hydrogen_bonds_accepted": 0, "angle_from_the_leaving_atom": 122}, {"atoms": "Si2–F4", "group": "F", "length_ang": 1.635, "bond_order": 0.61, "charge": -0.59, "hydrogen_bonds_accepted": 0, "angle_from_the_leaving_atom": 123}, {"atoms": "Si2–O11", "group": "OH", "length_ang": 1.902, "bond_order": 0.41, "charge": -0.74, "hydrogen_bonds_accepted": 2, "angle_from_the_leaving_atom": 90}], "other_changing_bonds": [{"atoms": "O8–H20", "length_ang": 1.04, "bond_order": 0.62}, {"atoms": "O9–H27", "length_ang": 1.146, "bond_order": 0.48}, {"atoms": "O11–H20", "length_ang": 1.514, "bond_order": 0.2}, {"atoms": "O11–H27", "length_ang": 1.287, "bond_order": 0.35}]}, {"point": "intermediate 1", "what": "an adduct", "molecules": "Si₃CH₈OF₃⁻ + 2 H₃O⁺ + H₂O", "free_energy_at_25_C_kJ_per_mol": {"ωB97M-V": 73.5, "PBE0-D3(BJ)": 73.6, "r²SCAN-D4": 69.2, "LC-ωPBE-D3(BJ)": 72.2, "ωB97M-V in C-PCM": 101.9}, "energy_without_thermal_terms_by_ωB97M-V_kJ_per_mol": -7.7, "centre": "Si2", "centre's_charge": 1.92, "centre's_neighbours": [{"atoms": "Si2–C5", "group": "CH(Si)(Si), which leaves", "length_ang": 1.866, "bond_order": 0.74, "charge": -1.31}, {"atoms": "Si2–F1", "group": "F", "length_ang": 1.777, "bond_order": 0.41, "charge": -0.59, "hydrogen_bonds_accepted": 1, "angle_from_the_leaving_atom": 92}, {"atoms": "Si2–F3", "group": "F", "length_ang": 1.636, "bond_order": 0.61, "charge": -0.59, "hydrogen_bonds_accepted": 0, "angle_from_the_leaving_atom": 120}, {"atoms": "Si2–F4", "group": "F", "length_ang": 1.699, "bond_order": 0.52, "charge": -0.65, "hydrogen_bonds_accepted": 0, "angle_from_the_leaving_atom": 95}, {"atoms": "Si2–O10", "group": "OH", "length_ang": 1.699, "bond_order": 0.64, "charge": -0.81, "hydrogen_bonds_accepted": 1, "angle_from_the_leaving_atom": 122}]}, {"point": "saddle 2", "what": "Between the two ends of its descents, Si2–O9 forms, Si2–C5 breaks and H22 moves from O9 to C5.", "unstable_mode_per_cm": "190i", "that_mode_mostly_changes": ["O9–H22"], "free_energy_at_25_C_kJ_per_mol": {"ωB97M-V": 187.0, "PBE0-D3(BJ)": 186.7, "r²SCAN-D4": 173.7, "LC-ωPBE-D3(BJ)": 186.1, "ωB97M-V in C-PCM": 197.4}, "energy_without_thermal_terms_by_ωB97M-V_kJ_per_mol": 114.4, "centre": "Si2", "centre's_charge": 1.96, "centre's_neighbours": [{"atoms": "Si2–C5", "group": "CH₂(Si)(Si), which leaves", "length_ang": 2.003, "bond_order": 0.51, "charge": -1.24}, {"atoms": "Si2–F1", "group": "F", "length_ang": 1.685, "bond_order": 0.52, "charge": -0.62, "hydrogen_bonds_accepted": 0, "angle_from_the_leaving_atom": 86}, {"atoms": "Si2–F3", "group": "F", "length_ang": 1.629, "bond_order": 0.61, "charge": -0.58, "hydrogen_bonds_accepted": 0, "angle_from_the_leaving_atom": 117}, {"atoms": "Si2–F4", "group": "F", "length_ang": 1.668, "bond_order": 0.53, "charge": -0.63, "hydrogen_bonds_accepted": 0, "angle_from_the_leaving_atom": 89}, {"atoms": "Si2–O10", "group": "OH", "length_ang": 1.676, "bond_order": 0.69, "charge": -0.82, "hydrogen_bonds_accepted": 1, "angle_from_the_leaving_atom": 127}], "other_changing_bonds": [{"atoms": "C5–H22", "length_ang": 1.212, "bond_order": 0.58}, {"atoms": "O9–H22", "length_ang": 1.537, "bond_order": 0.18}]}, {"point": "the products' complex", "molecules": "SiHOF₃ + Si₂CH₈ + H₃O⁺ + 2 H₂O", "energy_without_thermal_terms_by_ωB97M-V_kJ_per_mol": -85.4, "centre": "Si2", "centre's_charge": 2.14, "centre's_neighbours": [{"atoms": "Si2–C5", "group": "CH₂(Si)(Si), which leaves", "length_ang": 4.188, "bond_order": 0, "charge": -1.08}, {"atoms": "Si2–F1", "group": "F", "length_ang": 1.583, "bond_order": 0.66, "charge": -0.57, "hydrogen_bonds_accepted": 0}, {"atoms": "Si2–F3", "group": "F", "length_ang": 1.586, "bond_order": 0.66, "charge": -0.57, "hydrogen_bonds_accepted": 0}, {"atoms": "Si2–F4", "group": "F", "length_ang": 1.588, "bond_order": 0.66, "charge": -0.57, "hydrogen_bonds_accepted": 0}, {"atoms": "Si2–O9", "group": "OH", "length_ang": 1.588, "bond_order": 0.82, "charge": -0.9, "hydrogen_bonds_accepted": 1}]}], "barrier": {"range_over_the_methods_kJ_per_mol": 23.7, "that_range_as_percent_of_ωB97M-V's_barrier": 13, "by_ωB97M-V_it_runs": "from the separate reactants to saddle 2", "its_parts_by_ωB97M-V_kJ_per_mol": {"energy_in_a_vacuum": 151.5, "the_continuum": -37.1, "zero_point_energy": 7.5, "thermal_enthalpy": -7.8, "minus_T_times_entropy": 72.8}, "the_same_rise_by_the_structures'_B3LYP-D4_kJ_per_mol": 201.1}, "rates": [{"celsius": 25, "barrier_by_ωB97M-V_kJ_per_mol": 187.0, "log10_of_the_rate_per_second_with_1_mol_per_L_of_etchant": {"ωB97M-V": -20.0, "PBE0-D3(BJ)": -19.9, "r²SCAN-D4": -17.6, "LC-ωPBE-D3(BJ)": -19.8, "ωB97M-V in C-PCM": -21.8}, "log10_of_the_dilute_rate_constant_from_the_separate_reactants_by_ωB97M-V_L_per_mol_s": -20.0}, {"celsius": 80, "barrier_by_ωB97M-V_kJ_per_mol": 199.7, "log10_of_the_rate_per_second_with_1_mol_per_L_of_etchant": {"ωB97M-V": -16.7, "PBE0-D3(BJ)": -16.6, "r²SCAN-D4": -14.7, "LC-ωPBE-D3(BJ)": -16.5, "ωB97M-V in C-PCM": -18.2}}, {"celsius": 160, "barrier_by_ωB97M-V_kJ_per_mol": 217.9, "log10_of_the_rate_per_second_with_1_mol_per_L_of_etchant": {"ωB97M-V": -13.3, "PBE0-D3(BJ)": -13.3, "r²SCAN-D4": -11.7, "LC-ωPBE-D3(BJ)": -13.2, "ωB97M-V in C-PCM": -14.6}}], "net_reaction": {"about": "That bond's reaction with the neutral reagent, between separate molecules in the continuum with no explicit water, each at 1 mol/L but for water, which is pure. Against eight measured equilibria, ωB97M-V's net reactions are 28 kJ/mol (109%) too favourable for the four in which HF replaces a borate's OH, and 6 (47%) off on average for the rest.", "smiles": "F[Si](F)(F)C([SiH3])[SiH3] + O >> O[Si](F)(F)F + [SiH3]C[SiH3]", "free_energy_at_25_C_kJ_per_mol": {"ωB97M-V": -83.0, "PBE0-D3(BJ)": -77.7, "r²SCAN-D4": -87.9, "LC-ωPBE-D3(BJ)": -75.1, "CCSD(T)": -85.4, "ωB97M-V in C-PCM": -87.7}, "energy_without_thermal_terms_by_ωB97M-V_kJ_per_mol": -66.2}, "other_saddles_or_held_points": {"about": "These are the structures' own B3LYP-D4 energies, with no thermal terms, above the reactants' complex. None is on the paths above.", "list": [{"between": ["the reactants' complex", "an adduct"], "is_a_saddle": true, "changing_bonds_ang": ["Si–O 2.39"]}]}, "starts_in_the_search": 9216, "series": ["SiF₃ bound to a bridging C, in which what changes is the group that leaves", "SiF₃–CH(SiH₃)₂ with each etchant"], "structures_ang": {"the separate cluster": ["F -2.246 0.383 -1.869", "Si -1.217 0.992 -0.812", "F -0.746 2.385 -1.434", "F -2.096 1.377 0.466", "C 0.151 -0.126 -0.408", "Si 1.601 0.713 0.488", "Si -0.382 -1.702 0.511", "H 0.547 -0.469 -1.385", "H 2.512 -0.337 1.004", "H 1.081 1.512 1.625", "H 2.333 1.600 -0.446", "H 0.677 -2.722 0.339", "H -0.549 -1.396 1.952", "H -1.665 -2.212 -0.031"], "the reactants' complex": ["F 3.215 -0.669 -1.476", "Si 1.977 -1.022 -0.521", "F 1.099 -2.052 -1.375", "F 2.636 -1.860 0.665", "C 1.075 0.475 -0.033", "Si 1.633 1.252 1.604", "Si 0.953 1.779 -1.407", "O -1.691 -1.181 -2.253", "O -2.316 1.375 1.092", "O -2.306 -1.061 0.245", "O -0.299 -2.175 1.410", "H 0.036 0.148 0.144", "H 3.107 1.417 1.610", "H 0.996 2.585 1.737", "H 1.226 0.390 2.738", "H 2.190 2.596 -1.443", "H 0.757 1.130 -2.726", "H -0.209 2.649 -1.105", "H -2.069 -1.075 -0.752", "H -0.773 -1.492 -2.316", "H -1.694 -0.315 -2.694", "H -3.202 1.699 1.321", "H -1.976 2.011 0.441", "H -2.328 -0.086 0.554", "H -1.539 -1.523 0.740", "H -0.139 -1.854 2.312", "H -0.358 -3.141 1.490"], "saddle 1": ["F -0.521 -1.873 2.812", "Si -1.020 -1.113 1.394", "F -1.598 -2.521 0.798", "F -2.120 -0.230 2.222", "C 0.675 -0.475 0.962", "Si 1.852 -1.842 0.425", "Si 1.437 0.555 2.342", "O -0.506 -0.608 -2.381", "O -1.333 2.087 -0.361", "O 0.410 1.803 -2.378", "O -1.731 -0.302 -0.173", "H 0.618 0.198 0.090", "H 3.164 -1.247 0.060", "H 1.324 -2.565 -0.758", "H 2.072 -2.823 1.516", "H 2.467 1.455 1.762", "H 0.418 1.394 3.021", "H 2.093 -0.301 3.362", "H -0.102 0.327 -2.486", "H -1.051 -0.582 -1.496", "H -1.121 -0.762 -3.123", "H -2.130 2.583 -0.619", "H -0.684 2.142 -1.120", "H 1.348 1.879 -2.134", "H 0.301 2.334 -3.186", "H -2.677 -0.488 -0.304", "H -1.585 0.975 -0.247"], "intermediate 1": ["F 0.589 -1.355 -0.404", "Si 0.590 -1.332 1.373", "F 1.399 -2.753 1.303", "F 0.452 -1.476 3.060", "C 1.538 0.274 1.424", "Si 0.391 1.757 1.301", "Si 2.970 0.405 0.216", "O -2.360 0.906 -1.887", "O -0.029 0.009 -2.428", "O -1.104 -1.371 1.242", "O -2.704 -1.380 -0.632", "H 1.978 0.357 2.434", "H 1.176 3.019 1.345", "H -0.377 1.742 0.031", "H -0.575 1.771 2.430", "H 3.942 1.415 0.711", "H 2.515 0.845 -1.129", "H 3.688 -0.887 0.063", "H -0.945 0.447 -2.265", "H -2.955 1.134 -2.622", "H -2.346 1.677 -1.292", "H 0.640 0.714 -2.524", "H 0.210 -0.531 -1.601", "H -1.581 -1.418 2.085", "H -1.975 -1.385 0.156", "H -2.480 -2.083 -1.270", "H -2.647 -0.499 -1.120"], "saddle 2": ["F 1.166 2.185 -0.231", "Si 0.603 0.817 -1.038", "F 0.583 1.599 -2.467", "F -0.054 -0.564 -1.703", "C -1.023 0.978 0.119", "Si -2.060 2.087 -1.096", "Si -1.138 2.052 1.725", "O 2.326 -2.513 -0.812", "O 0.191 -0.858 1.725", "O 2.014 -0.022 -0.696", "O 0.224 -3.305 0.405", "H -1.786 0.173 0.068", "H -1.357 3.350 -1.379", "H -3.310 2.336 -0.346", "H -2.330 1.305 -2.317", "H 0.106 1.908 2.506", "H -2.303 1.557 2.491", "H -1.344 3.471 1.357", "H 2.222 -1.474 -0.800", "H 0.176 -1.745 1.293", "H 1.486 -2.906 -0.368", "H -0.332 0.203 0.744", "H 1.112 -0.717 1.999", "H 2.351 -2.810 -1.740", "H 2.709 0.459 -0.220", "H -0.547 -3.463 -0.166", "H 0.318 -4.105 0.949"], "the products' complex": ["F 3.914 -0.207 -0.640", "Si 2.698 0.049 -1.622", "F 2.414 1.610 -1.638", "F 3.205 -0.313 -3.082", "C -0.424 1.799 0.554", "Si 0.752 1.197 1.879", "Si -2.240 1.817 0.999", "O -1.654 -2.191 0.082", "O 1.457 -0.823 -1.152", "O -1.017 -0.794 -2.035", "O 0.673 -2.657 0.787", "H -0.122 2.819 0.259", "H 0.361 -0.150 2.368", "H 0.749 2.124 3.041", "H 2.144 1.113 1.364", "H -2.706 0.444 1.336", "H -3.064 2.316 -0.133", "H -2.495 2.686 2.179", "H -1.522 -1.621 -0.745", "H -0.301 1.159 -0.335", "H -2.127 -1.648 0.740", "H 0.536 -0.771 -1.552", "H 1.167 -2.036 0.206", "H -1.412 0.090 -2.129", "H -1.173 -1.247 -2.881", "H -0.664 -2.404 0.455", "H 0.851 -2.361 1.696"]}, "run_times": ["search by a learned potential (OrbMol-v2) plus a model of solvation (27 atoms): 775 s on 32 vCPUs (AMD EPYC).", "convergence of saddles, with the descents to their ends, by B3LYP-D4 in C-PCM water, in PySCF, 4 runs (27 atoms): 493 to 1,551 s each on 8 vCPUs (AMD EPYC).", "relaxation of the lowest candidates by B3LYP-D4 in C-PCM water, in PySCF, 3 runs (27 atoms): 451 to 670 s each on 8 vCPUs (AMD EPYC, Intel Xeon).", "vibrations by B3LYP-D4 in C-PCM water, in PySCF, 6 runs (14 to 27 atoms): 126 to 1,169 s each on 16 vCPUs (AMD EPYC, Intel Xeon).", "search by a learned potential (OrbMol-v2) plus a model of solvation, 3 runs (11 to 14 atoms): 22 to 310 s each on 16 vCPUs (AMD EPYC).", "relaxation of the lowest candidates by B3LYP-D4 in C-PCM water, in PySCF, 5 runs (3 to 14 atoms): 16 to 107 s each on 4 vCPUs (AMD EPYC).", "vibrations by B3LYP-D4 in C-PCM water, in PySCF, 4 runs (3 to 13 atoms): 7 to 149 s each on 4 vCPUs (AMD EPYC, Intel Xeon).", "search by a learned potential (OrbMol-v2) plus a model of solvation, 2 runs (3 to 6 atoms): 10 to 93 s each on 4 vCPUs (AMD EPYC).", "def2-TZVPD single points in PySCF, in four functionals in SMD water, and in ωB97M-V also in C-PCM and a vacuum, 10 runs (3 to 27 atoms): 18 to 1,004 s each on 4 vCPUs (AMD EPYC, Intel Xeon)."]}